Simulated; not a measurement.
{"formula": "NiTcBr6", "space_group": "P-31m", "property": "orbital make-up of the electronic states", "method": {"name": "r²SCAN+U+rVV10 (U = 2.4 eV on Ni), with Löwdin's projections of the states", "program": "our DFT code", "known_error": "In our tests on eleven compounds of Cr to Ni, VASP's U, which acts on other orbitals than our DFT code's, gave the d states 1 to 9 points more of the valence edge, in one made the lowest empty state another band's, and moved the d states' centre up by up to 0.4 eV and the anion's p down by up to 0.6 in the five where those were compared, while another choice of orbitals often changes a share by 10 to 60% of itself."}, "notes": ["Our DFT code projects the states on free atoms' orbitals, made orthogonal by Löwdin's method, and our own script averages over energy, so counts and shares are approximate.", "A shell's centre is the mean energy of the middle 80% of its filled states, over all its element's atoms, and its marks are the means around their 10% and 90% points. Its count includes its share of the bonds, so a formally empty shell has one too.", "Energies are from the valence-band top, and states are counted down to −12 eV, or −17 for Br 4p. A shell may have gaps between its marks, so its centre is a mean and needn't be a level. Weight in a distant band can pull a mark far out, and the centre too.", "The U lowers the filled states of the shell that it acts on and raises the empty ones, so these figures depend on its size.", "The shares of the highest filled and the lowest empty state are means over any states that are degenerate with them. Those within 0.3 eV can differ, since a flatter band nearby can outweigh that state.", "The rest of the states lies in shells that aren't named, such as most elements' outer s, or in no orbital, as between the atoms. Most metals' empty p shells aren't projected on, so their neighbours' counts and shares take in part of that weight.", "These states are calculated without spin–orbit coupling, which would split Br 4p.", "The remaining notes are on the crystal's structure and ground state.", "r²SCAN+U+rVV10 can choose the wrong magnetic order, or give one to a crystal that really has none."], "caution": "The crystal's structure or ground state is in some doubt; see the notes after the results.", "structure": {"cell": {"a": 6.456, "c": 6.178}, "sites": [["Ni", "1a", 0, 0, 0], ["Tc", "1b", 0, 0, 0.5], ["Br", "6k", 0.3108, 0, 0.254]], "relaxed_in": "r²SCAN+U+rVV10 (U = 2.4 eV on Ni)", "starting_structure": "a calculated one from the Alexandria database"}, "values": {"filled_shells": {"Ni 3d": {"electrons_per_atom": 8.4, "centre_eV": -3.49, "lower_mark_eV": -5.2, "upper_mark_eV": -1.6}, "Tc 4d": {"electrons_per_atom": 5.3, "centre_eV": -2.8, "lower_mark_eV": -4.3, "upper_mark_eV": -0.3}, "Br 4p": {"electrons_per_atom": 5.3, "centre_eV": -2.01, "lower_mark_eV": -4.2, "upper_mark_eV": -0.4}}, "shares_within_0.3_eV_of_the_valence_band_top_percent": {"Br 4p": 79, "Tc 4d": 17, "Ni 3d": 3, "the rest": 1}, "shares_within_0.3_eV_of_the_conduction_band_bottom_percent": {"Tc 4d": 78, "Br 4p": 19, "Ni 3d": 1, "the rest": 2}, "shares_of_the_highest_filled_state_percent": {"Br 4p": 69, "Tc 4d": 25, "Ni 3d": 6}, "shares_of_the_lowest_empty_state_percent": {"Tc 4d": 84, "Br 4p": 9, "Ni 3d": 2, "the rest": 5}}, "ground_state": {"method": "r²SCAN+U+rVV10", "program": "our DFT code", "energy_above_hull_meV_per_atom": 19, "magnetic_order": "antiferromagnetic"}, "notes_on_the_results": {"notes": ["The remaining notes are on the crystal's structure and ground state.", "The crystal's relaxation began in space group C2/m with 8 atoms in the primitive cell, and ended within 0.03 Å of the higher symmetry of space group P-31m.", "The crystal has moments on Tc, which has no U, and in our tests on such compounds the gap in r²SCAN+U+rVV10 was typically a third of HSE06's."]}, "run_times": {"this_property": ["Our DFT code, r²SCAN+U+rVV10 single point with density of states (16 atoms, 48 k-points, 405-point k-mesh for the density of states, spin-polarised): 32 s on 16 vCPUs (AMD EPYC)."]}}